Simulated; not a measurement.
{"formula": "CuMg2Ta2O8", "space_group": "C2/c", "property": "relaxed structure and formation energy", "method": {"name": "r²SCAN+U (U = 3 eV on Cu)", "program": "dft", "known_error": "On oxides, oxysalts and halides of mono- and divalent Cu in our tests, each left out of the fit of its elements' energies, it missed measured formation enthalpies by 0.02 eV per atom on average. Its competing phases and elements may have used any of our builds. Put on one zero, their energies agreed within 0.13 meV per atom in nine of ten, but about one magnetic run in fifty ended in another state."}, "notes": ["A learned potential took the relaxation's first steps, and DFT finished it. No distortion of lower symmetry was looked for, except any that an order of spins or orbitals brings, so the crystal may be unstable against one.", "The values with spin–orbit coupling rest on a further run, with no atom moved and the spins started along c. All the others leave it out.", "The hull is built from a list of measured and predicted phases of these elements, in the same method. Most of those were relaxed by a learned potential and then loosely by DFT, which in a few left the potential's cell as it was.", "The energies of the metals with a U, and of O₂, F₂ and Cl₂, each have a shift that is fitted to measured formation enthalpies.", "A label such as O1 counts that element's sites, in the structure's order.", "Our list of phases has no other structure of this formula, so none was compared.", "The relaxed crystal is itself among the listed phases, one from the Materials Project.", "In our tests on ten oxides and oxychlorides of divalent Cu, the gap in r²SCAN with a U missed measured ones by 0.4 eV on average, and was from 1.0 too narrow to 0.4 too wide.", "r²SCAN+U can choose the wrong magnetic order, or give one to a crystal that really has none."], "caution": "Some of these results are doubtful; see the notes after them.", "structure": {"cell": {"a": 18.905, "b": 5.979, "c": 5.107, "beta": 91.6}, "sites": [["Cu", "4e", 0, 0.1471, 0.25], ["Mg", "8f", 0.2282, 0.1415, 0.2454], ["Ta", "8f", 0.1156, 0.336, 0.7336], ["O", "8f", 0.0576, 0.1318, 0.5645], ["O", "8f", 0.0718, 0.3893, 0.0667], ["O", "8f", 0.1869, 0.3979, 0.4495], ["O", "8f", 0.1907, 0.1454, 0.8762]], "relaxed_in": "r²SCAN+U (U = 3 eV on Cu)", "before_relaxation": {"source": "a calculated one from the Materials Project", "space_group": "C2/c", "cell": {"a": 19.168, "b": 6.061, "c": 5.179, "beta": 92.58}, "sites": [["Cu", "4e", 0, 0.1466, 0.25], ["Mg", "8f", 0.2272, 0.144, 0.2466], ["Ta", "8f", 0.1164, 0.3386, 0.7276], ["O", "8f", 0.0572, 0.1368, 0.5594], ["O", "8f", 0.0735, 0.3922, 0.057], ["O", "8f", 0.1865, 0.397, 0.446], ["O", "8f", 0.1914, 0.1459, 0.8701]]}}, "values": {"formation_energy_eV_per_atom": -2.791, "energy_above_hull_meV_per_atom": 55, "band_gap_eV": 2.12, "gap_is_direct": false, "least_direct_gap_eV": 2.14, "density_g_per_cm3": 6.93, "volume_Å3_per_atom": 11.1, "magnetic_order": "ferromagnetic", "kind_of_order_is_decided_in_this_method": false, "net_moment_μB_per_formula_unit": 1.0, "formation_energy_with_spin_orbit_eV_per_atom": -2.789, "band_gap_with_spin_orbit_eV": 2.12, "dimensions_of_bonding": 3, "is_polar": false, "nearest_neighbours_Å": {"Ta–O": 1.84, "Cu–O": 1.92, "Mg–O": 1.98}, "neighbours": {"Cu": "6 O (2 at 1.92, 2 at 2.21 and 2 at 2.22 Å, the nearest two 175° apart) [CuO₆ octahedron, uneven bonds, angles 83 to 98°]", "Mg": "6 O at 1.98 to 2.40 Å [MgO₆ octahedron, uneven bonds, angles 75 to 110°]", "Ta": "6 O (5 at 1.84 to 2.04 and 1 at 2.34 Å) [TaO₆ octahedron, uneven bonds, angles 74 to 105°]", "O1": "1 Ta at 1.84 Å and 2 Cu at 1.92 and 2.22 Å", "O2": "2 Ta at 1.94 and 2.02 Å and 1 Cu at 2.21 Å", "O3": "3 Mg (1 at 2.02, 1 at 2.22 and 1 at 2.40 Å) and 2 Ta at 2.04 and 2.34 Å", "O4": "1 Ta at 1.95 Å and 3 Mg (1 at 1.98, 1 at 2.00 and 1 at 2.10 Å)"}, "shortest_distances_of_other_pairs_Å": {"Mg–Ta": 2.96, "Mg–Mg": 2.96, "Cu–Cu": 3.1, "Ta–Ta": 3.22, "Cu–Ta": 3.44}, "lowest_mixture_of_other_formulas": [{"formula": "MgTa2O6", "space_group": "Pbcn", "share_of_atoms": 0.462, "formation_energy_eV_per_atom": -3.239, "structure_is_by_analogy": true}, {"formula": "Mg4Ta2O9", "space_group": "P-3c1", "share_of_atoms": 0.385, "formation_energy_eV_per_atom": -3.187, "structure_is_from": "the Materials Project"}, {"formula": "CuO", "space_group": "C2/c", "share_of_atoms": 0.154, "formation_energy_eV_per_atom": -0.813, "structure_is_from": "the Materials Project"}], "energy_above_that_mixture_meV_per_atom": 55}, "notes_on_the_results": {"notes": ["Through its 6 O, Cu shares edges with 2 Cu, and corners with 8 Ta. Through its 6 O, Mg shares a face with 1 Ta, edges with 6 Mg, and corners with 6 Ta. Through its 6 O, Ta shares a face with 1 Mg, edges with 2 Ta, and corners with 4 Cu and 6 Mg.", "The formation energy is relative to Cu's fitted energy, hcp Mg, bcc Ta and O₂'s fitted energy.", "The MgTa₂O₆ in the mixture lies 6 meV per atom below a measured form, which is in space group P4_2/mnm (COD 2002433).", "The magnetic order is undecided, since the lowest states are too close to rank with confidence.", "Occupations of the d shells' natural orbitals, out of 1 for each spin, with U = 3 eV on Cu: Cu, majority 1.00 × 2, 0.99 × 2, 0.98 and minority 1.00 × 3, 0.99, 0.26.", "The electrons with a U may settle in several states, and this is the lowest that a search found in this cell.", "The band gap is indirect, from a point near k = (0, 0.17, 0) to Γ. At their nearest, the two edges' k-points lie 0.18 Å⁻¹ apart. Both edges of the gap belong to the minority spin. The least direct gap within one spin lies at Γ. Here k is in the reciprocal axes of the conventional cell."]}, "run_times": {"relaxation_and_ground_state": ["The learned potential PET-MAD, first guess at the structure, which DFT may not use (26 atoms): 15 s on 4 vCPUs (AMD EPYC).", "r²SCAN+U single point, 17 runs (spin-polarised): from 10 s (26 atoms, 36 k-points, light settings) to 42 s (104 atoms, 12 k-points, light settings) on 16 vCPUs (AMD EPYC), summing to 5.6 min.", "r²SCAN+U single point, 3 runs (26 atoms, light settings): from 14 s (36 k-points) to 16 s (25 k-points, spin-polarised) on 4 vCPUs (AMD EPYC), summing to 46 s.", "r²SCAN+U search for the lowest filling of the orbitals, 2 runs (26 atoms, 9 k-points, spin-polarised, light settings): 18 to 25 s each on 4 vCPUs (AMD EPYC).", "r²SCAN+U relaxation (26 atoms, 36 k-points, spin-polarised, 8 steps): 20 s on 16 vCPUs (AMD EPYC).", "r²SCAN+U single point with band energies, 3 runs (26 atoms, spin-polarised): from 12 s (25 k-points, bands at 16 k-points) to 31 s (128 k-points, bands at 63 k-points) on 16 vCPUs (AMD EPYC), summing to 64 s.", "r²SCAN+U+SOC single point with band energies (26 atoms, 25 k-points, bands at 16 k-points): 34 s on 16 vCPUs (AMD EPYC).", "Together these used 2.1 vCPU-hours."]}}